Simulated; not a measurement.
{"formula": "ScCo2", "space_group": "Fd-3m", "property": "relaxed structure and ground state", "method": {"name": "vdW-DF-cx", "program": "VASP 6.6.1", "in_general": "The crystal is relaxed with density functional theory in VASP, a plane-wave PAW code, using vdW-DF-cx, a nonlocal van der Waals functional, with spin. DFT starts from a learned potential's guess (PET-MAD or PET-OMat) where that lies near the starting structure, and from the starting structure too where the guess goes far. A few collinear magnetic orders are tried wherever a moment survives, and the relaxation keeps the starting symmetry unless such an order lowers it. All this is at 0 K, for perfectly ordered crystals, without zero-point energy, spin–orbit coupling or a Hubbard U. VASP gives the energies, forces and stresses, and our own optimiser moves the atoms and the cell, with the stress corrected for the finite cutoff.", "caveats": ["This functional's exchange is a GGA's, which makes a magnetic insulator's gap far too narrow, or closes it. In our test rev-vdW-DF2 gave NiCl₂ 1.0 eV, where HSE06 gave 4.2."]}, "notes": ["This functional's exchange is a GGA's, which makes a magnetic insulator's gap far too narrow, or closes it. In our test rev-vdW-DF2 gave NiCl₂ 1.0 eV, where HSE06 gave 4.2."], "caution": "Some of these results are doubtful; see the notes after them.", "values": {"volume_Å3_per_atom": 13.05, "density_g_per_cm3": 6.9, "formation_energy_eV_per_atom": -0.372, "band_gap_eV": 0.0, "magnetic_order": "ferromagnetic", "net_spin_moment_μB_per_formula_unit": 1.59, "largest_atomic_spin_moment_μB": 0.99}, "structure": {"origin_choice": 2, "cell": {"a": 6.792}, "sites": [["Sc", "8a", 0.125, 0.125, 0.125], ["Co", "16d", 0.5, 0.5, 0.5]], "relaxed_in": "vdW-DF-cx", "starting_structure": "a measured one from the Crystallography Open Database", "before_relaxation": {"space_group": "Fd-3m", "origin_choice": 2, "cell": {"a": 6.89}, "sites": [["Sc", "8a", 0.125, 0.125, 0.125], ["Co", "16d", 0.5, 0.5, 0.5]]}}, "measured": ["Measured at an unlisted temperature: a = 6.890 Å (Voprosy Teorii i Primeneniya Redkozem Metal., Akad. Nauk SSSR 1983, 153, 1964; COD 1524430). The relaxed volume is 4.2% smaller."], "notes_on_the_results": {"notes": ["Relaxed ScCo₂: space group Fd-3m, 6 atoms in the primitive cell, 13.05 Å³ per atom, 6.90 g/cm³", "Neighbours: Sc has 12 Co at 2.82 Å and 4 Sc at 2.94 Å. Co has 6 Co at 2.40 Å and 6 Sc at 2.82 Å [icosahedron].", "Formation energy: −0.372 eV per atom, from hcp Sc (space group P6_3/mmc) and ferromagnetic hcp Co (space group P6_3/mmc).", "Magnetism: undecided, since the lowest states are too close to rank with confidence. One has no moments, and the results here are for another, which is ferromagnetic, with a net moment of 1.59 μB per formula unit (μ₀M = 0.474 T). The moments within atomic spheres, whose radii are about 0.4 of each atom's shortest bond and so grow with it, are Sc −0.20, Co 0.99 μB. DFT often gives a metal weak moments that the real one lacks, so these may not be real.", "This is the lowest state found from seven collinear starts. On the structure relaxed from parallel spins, rougher runs with fewer k-points give the states these energies in meV per Co, by the share of Co–Co pairs that are opposed: parallel, 0; half at 4.16 Å (0.5 μB on only 3/4 of the Co), +4.1; no moments, +4.4; parallel (0.4 μB on Co), +6.5. With each relaxed and with the full k-points, the best other state lies 1.2 meV per Co higher.", "Band gap (vdW-DF-cx): none, so it is a metal. The density of states at the Fermi level, averaged over about 0.1 eV, is 1.05 per eV per atom. Its spin polarisation is 25%, in favour of the minority spin."]}, "run_times": {"this_calculation": ["VASP, vdW-DF-cx single point, 12 runs: from 44 s (6 atoms, 7×7×7 k-mesh, light settings) to 8.1 min (12 atoms, 256 k-points, spin-polarised, light settings) on 16 vCPUs, summing to 31 min.", "The learned potential PET-OMat, finite-difference Hessian to precondition DFT's relaxation, 4 runs: from 8 s (6 atoms) to 10 s (12 atoms) on 4 vCPUs (AMD EPYC), summing to 37 s.", "VASP, vdW-DF-cx relaxation, 4 runs: from 1.7 min (6 atoms, 6×6×6 k-mesh, 3 steps) to 36 min (12 atoms, 108 k-points, spin-polarised, 4 steps) on 16 vCPUs, summing to 59 min.", "VASP, vdW-DF-cx single point with band energies (6 atoms, 8×8×8 k-mesh, bands at 68 k-points, spin-polarised): 2.5 min on 16 vCPUs (Intel Xeon).", "Together these used 25 vCPU-hours."]}}